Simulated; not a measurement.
{"material": "amorphous Ge₁₃Se₅₇S₃₀", "nominal_atomic_percent": {"Ge": 13.0, "S": 30.0, "Se": 57.0}, "how_its_cells_were_made": "A learned potential (a NEP) cooled 6 melts of about 100 atoms (starting temperature 1200 K) at 0.7 K/ps, under 0.3 GPa, and another, PET-MAD, annealed them. VASP, in r²SCAN+rVV10 without spin, then relaxed each glass's atoms and volume at 0 K. The melts were cooled under a load, which was chosen to bring six trial glasses near their measured densities. So fast a quench leaves more disorder than a real glass has, and the composition may really crystallise or unmix.", "cell": "Number 2 of 6. One cell's values scatter about the glass's.", "atoms_in_the_cell": {"Ge": 13, "S": 30, "Se": 57}, "structure": {"method": "A learned potential's quench, last relaxed in r²SCAN+rVV10 by our DFT code.", "cubic_cell_side_angstrom": 14.457, "positions_angstrom": {"Ge": [[12.62, 13.04, 1.17], [6.25, 3.65, 10.26], [10.82, 11.46, 2.81], [6.08, 11.76, 8.41], [2.18, 9.2, 4.11], [4.97, 0.72, 8.67], [8.42, 11.2, 11.13], [4.58, 8.89, 6.47], [1.63, 0.09, 7.92], [8.41, 5.99, 3.91], [3.57, 12.82, 10.79], [11.63, 5.72, 0.15], [9.4, 5.24, 12.64]], "S": [[11.98, 1.84, 1.96], [10.24, 7.12, 13.54], [9.34, 0.8, 10.91], [11.73, 10.65, 8.45], [3.14, 1.73, 7.87], [4.35, 8.75, 4.26], [3.65, 4.35, 12.37], [3.88, 7.33, 14.43], [12.46, 1.26, 3.91], [9.81, 4.47, 3.04], [10.4, 12.81, 1.06], [10.12, 12.64, 5.94], [0.87, 4.05, 1.93], [4.72, 12.28, 1.55], [2.07, 1.5, 14.24], [4.88, 0.16, 10.8], [10.27, 12.1, 12.0], [1.55, 13.45, 5.98], [12.76, 12.43, 3.35], [5.11, 13.44, 7.27], [9.28, 11.42, 4.45], [0.47, 4.41, 14.42], [6.61, 2.23, 8.53], [4.02, 3.96, 10.4], [11.96, 3.01, 10.22], [8.69, 13.99, 6.42], [7.71, 8.97, 3.61], [0.91, 5.31, 5.82], [7.31, 4.73, 5.44], [7.63, 10.92, 0.25]], "Se": [[3.0, 4.67, 2.49], [13.58, 3.05, 11.74], [14.08, 6.5, 4.53], [9.46, 5.01, 10.26], [5.8, 10.29, 1.24], [13.22, 8.95, 11.28], [11.37, 9.22, 2.13], [7.14, 7.21, 2.31], [12.73, 2.99, 5.21], [4.73, 6.65, 7.33], [0.99, 2.66, 10.43], [1.85, 11.45, 3.36], [11.61, 5.63, 2.52], [13.89, 6.38, 14.15], [9.63, 14.07, 12.76], [8.88, 1.07, 3.25], [8.01, 12.68, 9.33], [4.0, 12.38, 3.6], [12.22, 6.97, 6.13], [13.2, 9.08, 8.9], [1.54, 12.88, 9.62], [4.73, 10.82, 10.14], [2.73, 9.99, 7.47], [1.25, 4.8, 9.23], [10.88, 3.68, 13.66], [5.57, 1.82, 1.58], [9.14, 9.04, 10.37], [12.78, 14.21, 6.67], [6.6, 11.02, 12.65], [12.01, 9.84, 14.4], [13.73, 5.89, 9.44], [1.37, 14.37, 12.87], [12.28, 5.23, 7.6], [2.77, 9.07, 0.88], [11.27, 0.94, 9.88], [7.29, 5.71, 9.7], [1.15, 8.73, 6.21], [2.04, 7.6, 11.31], [13.97, 1.13, 8.23], [0.66, 3.22, 5.17], [2.91, 12.59, 13.06], [7.18, 5.01, 13.42], [9.46, 7.99, 4.7], [6.74, 0.23, 2.8], [3.94, 2.44, 13.51], [4.07, 8.05, 12.36], [14.2, 12.35, 6.63], [7.04, 2.9, 12.4], [4.03, 2.75, 3.25], [9.83, 9.54, 8.2], [8.98, 1.56, 5.53], [1.2, 7.99, 2.31], [13.82, 11.35, 14.42], [5.18, 5.31, 5.45], [6.62, 10.08, 6.84], [0.89, 9.67, 11.85], [13.47, 0.77, 0.72]]}}, "density": {"method": "The volume that VASP's r²SCAN+rVV10 gave after the learned potential's quench.", "known_error": "It was about 4% under the measured density in 32 chalcogenide glasses and films.", "g_per_cm3": 3.52}, "thermal_conductivity": {"method": "Calculated by the harmonic theory of Allen and Feldman, in r²SCAN+rVV10 without spin, by our plane-wave PAW DFT code. That relaxed the cell's atoms again at its volume, to 0.003 eV/Å, and found its force constants by perturbation theory, at 300 eV and Γ. They were interpolated to 4×4×4 wavevectors, with the long-ranged forces of the Born charges. A mode's diffusivity sums its couplings to the others by the heat flux, and we gave that sum's delta function a Gaussian's standard deviation of 0.45 meV, which is four spacings of the lower half of the modes. The modes have Bose–Einstein statistics, and the structure is frozen at every temperature. Anharmonicity, the long free paths of sound waves, any electrons' heat and a film's interfaces are left out.", "known_error": "It usually reads low, and it failed its check on changes. For about 35 chalcogenide glasses and films at room temperature, it gave a median of about 0.75 of the measured value, and 0.6 to 1.15 for eight in ten. Most bulk selenides read about 0.7, as did Ge₂Sb₂Te₅, the best-measured film, while one laboratory's films and two Te-rich glasses mostly read high. It followed the changes among bulk Ge–Ga–Se glasses, but among like tellurides it did worse than assuming none. Other temperatures are unchecked, and many such glasses soften or crystallise below 600 K.", "at_300_k_w_per_m_k": 0.118, "along_x_y_and_z_at_300_k_w_per_m_k": [0.138, 0.0972, 0.12], "by_temperature_w_per_m_k": {"100 K": 0.109, "150 K": 0.114, "200 K": 0.116, "250 K": 0.118, "300 K": 0.118, "400 K": 0.119, "500 K": 0.119, "600 K": 0.119}}, "dielectric_response": {"method": "Perturbation theory in r²SCAN+rVV10 by our DFT code, on one shifted k-point, with the ions' part from the harmonic modes at Γ. One soft mode can dominate that part in a cell.", "known_error": "These weren't checked against measurements, and defect levels in a quenched cell's gap can inflate them. In 99 chalcogenide cells the electronic constant was a median 6% above that of a method in VASP, and the static one 9%.", "electronic_dielectric_constant": 5.9, "static_dielectric_constant": 7.1, "mean_born_charges_e": {"Ge": 2.41, "S": -0.64, "Se": -0.21}}, "run_times": ["r²SCAN+rVV10 relaxation, perturbation theory with a field and Allen–Feldman sums in our DFT code (100 atoms): 798 s on 16 vCPUs (AMD EPYC)."]}